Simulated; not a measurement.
{"formula": "C8H2Ag5N5O9", "space_group": "P-1", "property": "relaxed structure and formation energy", "method": {"name": "r²SCAN+rVV10", "program": "dft", "known_error": "On molecular and organic crystals with hydrogen in our tests, none with a Hubbard U, it put 14 formation energies 0.1 eV per atom below their measured enthalpies, and made volumes 5% too small, on average. Its competing phases and elements may have used any of our builds. Put on one zero, their energies agreed within 0.13 meV per atom in nine of ten, but about one magnetic run in fifty ended in another state."}, "notes": ["The hull is built from a list of measured and predicted phases of these elements, in the same method. Most of those were relaxed by a learned potential and then loosely by DFT, which in a few left the potential's cell as it was.", "In our tests the cohesive energies of 22 transition metals missed by 0.4 eV per atom on average, and a compound carries its elements' errors in proportion.", "An organic compound can lie far above the hull and still keep, since its bonds change only over high barriers.", "The groups are judged by their atoms' distances, and leave out bonds to metals.", "A label such as Ag1 counts that element's sites, in the structure's order.", "The formation energy is relative to fcc Ag, graphite, O₂ molecules, N₂ molecules and H₂ molecules.", "Our list of phases has no other structure of this formula, so none was compared.", "r²SCAN+rVV10 puts Cu's and Ag's filled d levels too high, so such a compound's gap is typically 0.6 to 1.1 eV too narrow, and can close."], "caution": "Some of these results are doubtful; see the notes after them.", "values": {"formation_energy_eV_per_atom": 0.082, "energy_above_hull_meV_per_atom": 784, "cohesive_energy_eV_per_atom": 4.46, "band_gap_eV": 1.88, "gap_is_direct": false, "least_direct_gap_eV": 1.92, "density_g_per_cm3": 4.1, "volume_Å3_per_atom": 11.88, "magnetic_order": "none", "covalent_groups_of_non_metals_per_formula_unit": {"C8H2N2": 1, "NO3": 3}, "dimensions_of_bonding": 3, "is_polar": false, "nearest_neighbours_Å": {"C–H": 1.08, "O–N": 1.24, "C–C": 1.25, "N–N": 1.32, "C–N": 1.35, "Ag–C": 2.11, "Ag–N": 2.22}, "neighbours": {"Ag1": "1 N at 2.25 Å, 1 C at 2.27 Å (N–Ag–C 164°), 5 O at 2.55 to 3.14 Å and 3 Ag (1 at 2.93, 1 at 3.00 and 1 at 3.18 Å) [1 more C at 2.70 Å]", "Ag2": "1 C at 2.11 Å, 1 N at 2.22 Å (C–Ag–N 170°), 3 O (1 at 2.54, 1 at 2.99 and 1 at 3.03 Å) and 3 Ag (1 at 2.80, 1 at 2.96 and 1 at 3.18 Å) [2 more N at 3.07 to 3.14 Å]", "Ag3": "3 C (1 at 2.11, 1 at 2.14 and 1 at 2.65 Å, the nearest two 157° apart) and 5 Ag at 2.80 to 3.06 Å", "Ag4": "2 C at 2.28 and 2.52 Å, 6 O at 2.35 to 3.00 Å and 1 Ag at 3.05 Å", "Ag5": "2 C at 2.24 and 2.33 Å, 6 O (4 at 2.36 to 2.63 and 2 at 2.98 to 3.00 Å) and 1 Ag at 3.06 Å", "C1": "1 C at 1.25 Å and 4 Ag (3 at 2.11 to 2.28 and 1 at 2.65 Å)", "C2": "2 C at 1.25 and 1.41 Å (173° apart) and 1 Ag at 2.52 Å", "C3": "1 C at 1.25 Å and 3 Ag (1 at 2.11, 1 at 2.14 and 1 at 2.33 Å)", "C4 and C6": "1 N at 1.35 Å and 2 C at 1.40 to 1.42 Å", "C5": "2 C at 1.25 and 1.42 Å (160° apart) and 1 Ag at 2.24 Å", "C7 and C8": "1 H at 1.08 Å and 2 C at 1.37 to 1.41 Å (C–C–C 118°)", "O1": "1 N at 1.25 Å and 3 Ag (1 at 2.55, 1 at 2.89 and 1 at 3.00 Å)", "O2 and O6": "1 N at 1.24 to 1.25 Å and 1 Ag at 2.45 to 2.65 Å (N–O–Ag 133 to 138°)", "O3": "1 N at 1.25 Å and 3 Ag (1 at 2.84, 1 at 2.92 and 1 at 2.99 Å)", "O4 and O8": "1 N at 1.26 Å and 2 Ag at 2.36 to 2.63 Å", "O5": "1 N at 1.27 Å and 2 Ag at 2.35 and 2.64 Å", "O7 and O9": "1 N at 1.24 to 1.26 Å and 2 Ag (1 at 2.44 to 2.53 and 1 at 2.98 to 3.00 Å)", "N1 and N2": "1 N at 1.32 Å, 1 C at 1.35 Å (N–N–C 120 to 121°) and 1 Ag at 2.22 to 2.25 Å", "N3, N4 and N5": "3 O at 1.24 to 1.27 Å", "H1 and H2": "1 C at 1.08 Å"}, "lowest_mixture_of_other_formulas": [{"formula": "CO2", "space_group": "Pa-3", "share_of_atoms": 0.362, "formation_energy_eV_per_atom": -1.384, "structure_is_from": "the Materials Project"}, {"formula": "C3H3O3N3", "space_group": "C2/c", "share_of_atoms": 0.276, "formation_energy_eV_per_atom": -0.711, "structure_is_from": "the Materials Project"}, {"formula": "Ag", "share_of_atoms": 0.172}, {"formula": "N2", "space_group": "P4_2/mnm", "share_of_atoms": 0.103, "formation_energy_eV_per_atom": -0.047, "structure_is_from": "the Materials Project"}, {"formula": "C", "share_of_atoms": 0.086}], "energy_above_that_mixture_meV_per_atom": 784}, "structure": {"cell": {"a": 8.452, "b": 8.638, "c": 9.983, "alpha": 79.86, "beta": 77.33, "gamma": 78.07}, "sites": [["Ag", "2i", -0.0004, 0.3441, 0.0857], ["Ag", "2i", 0.0051, 0.9017, 0.637], ["Ag", "2i", 0.1073, 0.9747, 0.8638], ["Ag", "2i", 0.3874, 0.7137, 0.9439], ["Ag", "2i", 0.3959, 0.1135, 0.6737], ["C", "2i", 0.1149, 0.7902, 0.0334], ["C", "2i", 0.1366, 0.6787, 0.129], ["C", "2i", 0.1374, 0.0788, 0.6511], ["C", "2i", 0.1468, 0.5634, 0.2474], ["C", "2i", 0.1785, 0.1972, 0.5685], ["C", "2i", 0.1712, 0.3301, 0.4631], ["C", "2i", 0.2137, 0.5902, 0.3569], ["C", "2i", 0.2282, 0.4706, 0.4658], ["O", "2i", 0.2101, 0.3556, 0.8591], ["O", "2i", 0.2471, 0.0993, 0.0953], ["O", "2i", 0.2861, 0.6456, 0.7026], ["O", "2i", 0.2954, 0.974, 0.296], ["O", "2i", 0.362, 0.409, 0.9887], ["O", "2i", 0.421, 0.7381, 0.5043], ["O", "2i", 0.4762, 0.3065, 0.7991], ["O", "2i", 0.4976, 0.0329, 0.1329], ["O", "2i", 0.5054, 0.2403, 0.3048], ["N", "2i", 0.0892, 0.4277, 0.2523], ["N", "2i", 0.0992, 0.3146, 0.3593], ["N", "2i", 0.3448, 0.0362, 0.1739], ["N", "2i", 0.3497, 0.3563, 0.8811], ["N", "2i", 0.401, 0.7139, 0.6338], ["H", "2i", 0.2539, 0.7021, 0.3531], ["H", "2i", 0.2789, 0.4843, 0.5529]], "relaxed_in": "r²SCAN+rVV10", "before_relaxation": {"source": "a measured one from the Crystallography Open Database", "space_group": "P-1", "cell": {"a": 8.5, "b": 8.872, "c": 10.095, "alpha": 79, "beta": 80.02, "gamma": 81.74}, "sites": [["Ag", "2i", 0.0065, 0.3434, 0.0747], ["Ag", "2i", 0.0073, 0.9108, 0.6463], ["Ag", "2i", 0.1266, 0.9709, 0.8741], ["Ag", "2i", 0.4, 0.7108, 0.9473], ["Ag", "2i", 0.4164, 0.1142, 0.6651], ["C", "2i", 0.1294, 0.7824, 0.0374], ["C", "2i", 0.1376, 0.6717, 0.1248], ["C", "2i", 0.1406, 0.0942, 0.6697], ["C", "2i", 0.1464, 0.5539, 0.2468], ["C", "2i", 0.1579, 0.1987, 0.5736], ["C", "2i", 0.1598, 0.3279, 0.4643], ["C", "2i", 0.2115, 0.581, 0.3583], ["C", "2i", 0.2172, 0.468, 0.4687], ["O", "2i", 0.2166, 0.3704, 0.8327], ["O", "2i", 0.2384, 0.1054, 0.092], ["O", "2i", 0.286, 0.6761, 0.7079], ["O", "2i", 0.286, 0.9655, 0.2844], ["O", "2i", 0.3554, 0.4155, 0.9765], ["O", "2i", 0.406, 0.7472, 0.5125], ["O", "2i", 0.472, 0.3154, 0.8034], ["O", "2i", 0.4814, 0.0392, 0.1348], ["O", "2i", 0.489, 0.23, 0.328], ["N", "2i", 0.0916, 0.4187, 0.2464], ["N", "2i", 0.0945, 0.3065, 0.355], ["N", "2i", 0.3337, 0.0395, 0.167], ["N", "2i", 0.347, 0.3663, 0.8682], ["N", "2i", 0.3988, 0.7326, 0.6299], ["H", "2i", 0.2497, 0.6748, 0.3559], ["H", "2i", 0.2576, 0.4822, 0.5448]]}}, "measured": ["Measured at 298 K: a = 8.500 Å, b = 8.872 Å, c = 10.095 Å, α = 79.00°, β = 80.02° and γ = 81.74° (Zhang et al., Dalton Trans., 2017; COD 7042730). The relaxed volume is 5.7% smaller. In the measured cell, the relaxed fractional coordinates put every atom within 0.29 Å of its measured place. One Ag atom's 2 nearest C in the measured crystal lie at a mean of 2.43 Å, and in the relaxed one the same atoms lie at a mean of 2.29 Å. One C atom's nearest C in the measured crystal lies at 1.19 Å, and in the relaxed one those two lie 1.25 Å apart. Either the calculation or the measurement may be at fault, since published coordinates are often much less sure than the cell."], "notes_on_the_results": {"notes": ["DFT reaches this structure both by itself and after a learned potential has taken the relaxation's first steps. No distortion of lower symmetry was looked for, except any that an order of spins or orbitals brings, so the crystal may be unstable against one.", "Its volume ends 6% smaller than in the measured structure from which it began.", "Through their 3 to 6 O, Ag1, Ag2, Ag4 and Ag5 each share edges with 1 to 2 Ag and 1 to 2 N, and corners with 2 to 5 Ag (Ag–O–Ag 75 to 156°) and 1 to 3 N. Through its 3 O, N3 shares edges with 2 Ag, and corners with 2 Ag. Through its 3 O, N4 shares edges with 3 Ag, and corners with 2 Ag. Through its 3 O, N5 shares an edge with 1 Ag, and corners with 4 Ag. That count leaves out C.", "No moments survive from a start with parallel spins.", "The band gap is indirect, from the zone-boundary point k = (0.5, 0.5, 0) to the zone-boundary point k = (0.5, 0.5, 0.5). The least direct gap lies at the zone-boundary point k = (0.5, 0.5, 0.5). Here k is in the reciprocal axes of the conventional cell."]}, "run_times": {"relaxation_and_ground_state": ["The learned potential PET-MAD, first guess at the structure, which DFT may not use (58 atoms): 31 s on 4 vCPUs (AMD EPYC).", "r²SCAN+rVV10 single point, 3 runs (58 atoms): from 15 s to 23 s (both of those: 18 k-points, spin-polarised) on 16 vCPUs (AMD EPYC), summing to 55 s.", "r²SCAN+rVV10 relaxation, 4 runs (58 atoms): from 14 s (12 k-points, 2 steps) to 74 s (18 k-points, 15 steps) on 16 vCPUs (AMD EPYC), summing to 2.4 min.", "r²SCAN+rVV10 single point with band energies, 3 runs (58 atoms, 18 k-points): from 15 s (bands at 15 k-points) to 41 s (bands at 70 k-points) on 16 vCPUs (AMD EPYC), summing to 90 s.", "Together these used 79 vCPU-minutes."]}}